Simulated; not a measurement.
{"formula": "AgVP2S6", "space_group": "P2/c", "property": "band gap and magnetic moments under pressure", "method": {"name": "r²SCAN+rVV10, from cells of slightly less and more volume with the shape and atoms relaxed, at 0 K", "program": "dft", "known_error": "In our tests of r²SCAN on nine mostly stiff crystals without moments, the gap's dE/d ln V was on average 1.0 eV from the measured one and its dE/dP 7 meV per GPa, though a soft crystal's error per GPa can be many times that, and those tests say nothing of a magnet's slopes."}, "notes": ["Its molecules, chains or layers are only weakly bound to one another, so the modulus, and any slope per GPa, is rough.", "The remaining notes are on the crystal's structure and ground state.", "Without a U, the gap in r²SCAN+rVV10 of a compound with moments on an open d shell can be several times too narrow.", "r²SCAN+rVV10 can choose the wrong magnetic order, or give one to a crystal that really has none."], "caution": "The crystal's structure or ground state is in some doubt; see the notes after the results.", "values": {"gap_slope_with_pressure_meV_per_GPa": -72.2, "gap_slope_with_log_volume_eV": 1.86, "least_direct_gap_slope_with_log_volume_eV": 1.53, "log_moment_slope_with_log_volume": 0.31, "hydrostatic_bulk_modulus_GPa": 25.7}, "structure": {"cell": {"a": 6.768, "b": 10.647, "c": 5.929, "beta": 106.64}, "sites": [["Ag", "2e", 0, 0.0642, 0.25], ["V", "2e", 0, 0.4183, 0.25], ["P", "4g", 0.1705, 0.2529, 0.8004], ["S", "4g", 0.2284, 0.421, 0.9911], ["S", "4g", 0.2402, 0.2694, 0.4883], ["S", "4g", 0.2826, 0.1023, 0.9852]], "relaxed_in": "r²SCAN+rVV10", "starting_structure": "a measured one from the Crystallography Open Database"}, "ground_state": {"method": "r²SCAN+rVV10", "program": "dft", "energy_above_hull_meV_per_atom": 0, "band_gap_eV": 0.45, "magnetic_order": "antiferromagnetic"}, "notes_on_the_results": {"notes": ["With 2% less and more volume (steps of 0.02 in ln V), and the shape and atoms relaxed, in the same magnetic order, the pressure changes by +0.57 and −0.46 GPa, which is a bulk modulus of 25.7 GPa. Each 1% of volume changes a by 0.69%, b by 0.10% and c by 0.18%, and the angles too.", "The r²SCAN+rVV10 gap changes by −38 meV when squeezed and by +37 meV when stretched, so dE/d ln V is 1.86 eV and dE/dP is −72.2 meV per GPa.", "The least direct gap changes by −31 meV when squeezed and by +30 meV when stretched, so its dE/d ln V is 1.53 eV and its dE/dP is −59.4 meV per GPa.", "The integral of the spin density's size, which is 0.22 μB per atom, changes by −0.66% when squeezed and by +0.58% when stretched, so d ln m/d ln V is 0.31.", "The remaining notes are on the crystal's structure and ground state.", "Against the structure on which the magnetic orders were first compared, the lowest one's relaxation strains the crystal by up to 1.6% and shifts atoms by up to 0.13 Å."]}, "run_times": {"this_property": ["r²SCAN+rVV10 relaxation in a fixed cell, 9 runs (20 atoms, 100 k-points, spin-polarised): from 49 s (2 steps) to 2.3 min (7 steps) on 16 vCPUs (AMD EPYC), summing to 14 min.", "r²SCAN+rVV10 single point with band energies, 3 runs (20 atoms, 100 k-points, spin-polarised): from 36 s to 44 s (both of those: bands at 37 k-points) on 16 vCPUs (AMD EPYC), summing to 2.0 min.", "Together these used 4.2 vCPU-hours."]}}